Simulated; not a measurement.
{"formula": "LiBr", "space_group": "Fm-3m", "property": "relaxed structure and formation energy", "method": {"name": "r²SCAN", "program": "dft", "known_error": "On oxides and halides in our tests, it missed measured formation enthalpies by 0.07 eV per atom and volumes by 1% on average. Its competing phases and elements may have used any of our builds. Put on one zero, their energies agreed within 0.13 meV per atom in nine of ten, but about one magnetic run in fifty ended in another state."}, "notes": ["A learned potential took the relaxation's first steps, and DFT finished it. No distortion of lower symmetry was looked for, except any that an order of spins or orbitals brings, so the crystal may be unstable against one.", "The hull is built from a list of measured and predicted phases of these elements, in the same method. Most of those were relaxed by a learned potential and then loosely by DFT, which in a few left the potential's cell as it was.", "The formation energy is relative to bcc Li and solid Br₂.", "A real form can lie above another if it is made at high pressure or temperature. DFT can also misrank two forms, as r²SCAN puts rutile above anatase, and hcp Co above bcc.", "The gap of a halide in r²SCAN is typically 25 to 35% too narrow, by our tests."], "caution": "Some of these results are doubtful; see the notes after them.", "structure": {"cell": {"a": 5.48}, "sites": [["Li", "4a", 0, 0, 0], ["Br", "4b", 0.5, 0.5, 0.5]], "relaxed_in": "r²SCAN", "before_relaxation": {"source": "a measured one from the Crystallography Open Database", "space_group": "Fm-3m", "cell": {"a": 5.501}, "sites": [["Li", "4a", 0, 0, 0], ["Br", "4b", 0.5, 0.5, 0.5]]}}, "values": {"formation_energy_eV_per_atom": -1.736, "energy_above_hull_meV_per_atom": 7, "cohesive_energy_eV_per_atom": 3.19, "band_gap_eV": 5.87, "gap_is_direct": true, "least_direct_gap_eV": 5.87, "density_g_per_cm3": 3.5, "volume_Å3_per_atom": 20.57, "magnetic_order": "none", "dimensions_of_bonding": 3, "is_polar": false, "nearest_neighbours_Å": {"Li–Br": 2.74}, "neighbours": {"Li": "6 Br at 2.74 Å [LiBr₆ octahedron]", "Br": "6 Li at 2.74 Å"}, "shortest_distances_of_other_pairs_Å": {"Li–Li": 3.88}, "lowest_mixture_of_other_formulas": [{"formula": "LiBr2", "space_group": "Cmcm", "share_of_atoms": 0.75, "formation_energy_eV_per_atom": -1.094, "structure_is_from": "Alexandria"}, {"formula": "Li", "share_of_atoms": 0.25}], "energy_above_that_mixture_meV_per_atom": -915}, "measured": ["Measured at an unlisted temperature: a = 5.501 Å (Wyckoff, Crystal Structures, volume 1, 1963; COD 9008664). The relaxed volume is 1.1% smaller.", "The measured enthalpy of formation is −1.815 eV per atom, at 298 K, taken here to be of the form with space group Fm-3m (quoted by Brewer, UCRL-9952, 1961). Measured enthalpies take bromine as liquid, and the calculation as solid.", "The measured band gap is 7.6 eV, at an unstated temperature, taken here to be of the form with space group Fm-3m (quoted by Aguado et al., arXiv:cond-mat/9809176, 1998).", "The measured optical gap is 7.2 eV, at an unstated temperature, from the lowest absorption peak, taken here to be of the form with space group Fm-3m (quoted by Onishi and Fu, arXiv:2406.06783, 2024).", "The measured bulk modulus is 26.3 GPa, at 4.2 K (quoted by Doll and Stoll, arXiv:cond-mat/9801031, 1998).", "The measured isotropic Poisson's ratio is 0.256, at 298 K (quoted by Sanditov et al., Physics of the Solid State, 2021).", "The measured longitudinal speed of sound is 3.62 km/s, at 298 K (quoted by Belomestnykh, 2004).", "The measured transverse speed of sound is 2.07 km/s, at 298 K (quoted by Belomestnykh, 2004).", "The measured melting point is 823 K (quoted by Sangster and Pelton, Journal of Physical and Chemical Reference Data, 1987).", "The measured heat capacity is 24.45 J/(K·mol of atoms), at 300 K (quoted by Nath et al., arXiv:1603.06924, 2016).", "The measured standard entropy is 37.15 J/(K·mol of atoms), at 298 K (quoted by the CRC Handbook of Chemistry and Physics, 2000).", "The measured linear thermal expansion is 49.8 × 10⁻⁶/K, at room temperature (quoted by Li, Journal of Physical and Chemical Reference Data, 1976).", "The measured highest infrared-active phonon that isn't an LO mode is 170 cm⁻¹, by far-infrared transmission, on a film (Fuller, thesis, 1965).", "The measured static permittivity is 13.23, at room temperature (quoted by Li, Journal of Physical and Chemical Reference Data, 1976).", "The measured electronic permittivity is 3.17 (quoted by Onishi and Fu, arXiv:2406.06783, 2024).", "The measured refractive index is 1.784, for light of 589 nm, by the immersion method (quoted by Li, Journal of Physical and Chemical Reference Data, 1976).", "The measured isotropic chemical shift of its Br atoms is 64.7 ppm, relative to solid KBr, by magic-angle-spinning NMR (quoted by Dittmer et al., Journal of Chemical Theory and Computation, 2020).", "The measured isotropic chemical shift of its Li atoms is −2.04 ppm, relative to aqueous LiCl, by magic-angle-spinning NMR (quoted by Dittmer et al., Journal of Chemical Theory and Computation, 2020).", "The measured activation energy for migration of its Li atoms is 0.35 eV, for the motion of a vacancy, above room temperature, from lithium's nuclear spin-lattice relaxation, on pure and doped single crystals (Murty and Ruoff, Physical Review B, 1970).", "The measured elastic constants are C₁₁ = 39.4 GPa and C₁₂ = 18.7 GPa, at 300 K, on a single crystal (quoted by Belomestnykh et al., 2012).", "The measured elastic constant C₄₄ is 19.3 GPa (quoted by Yazar et al., Turkish Journal of Physics, 2001).", "A measured enthalpy of formation is usually for about 298 K, and from the elements in their standard states. It includes zero-point motion and the heat that the compound and its elements take up from 0 K, which a calculated formation energy leaves out.", "A measured gap includes the effects of vibrations and of spin–orbit coupling, which usually narrow it, and an optical one is lower again by the exciton's binding. Where the gap is indirect, a value that isn't said to be direct or indirect may be the lowest direct gap.", "Measured: band gap 7.6 eV (NaCl structure).", "Measured: band gap 7.6 eV (rock salt, mostly low-temperature values).", "Measured: band gap 7.9 eV.", "Measured: band gap 7.6 eV.", "Measured: band gap 7.95 eV (NaCl structure).", "Measured: cohesive energy 149 kcal/mol.", "Measured: cohesive energy 148.7 kcal/mol.", "Measured: cohesive energy 614 kJ/mol (heats of formation).", "Measured: density 3.464 g/cm³ (NaCl structure).", "Measured: density 3.464 g/cm³ (298 K, given as specific gravity).", "Measured: density 3.46 g/cm³ (rock-salt).", "Measured: formation enthalpy -350 kJ/mol (cubic).", "Measured: formation enthalpy -350.9 kJ/mol, or -1.818 eV/atom (298 K).", "Measured: volume 20.81 Å³/atom (diffraction)."], "notes_on_the_results": {"notes": ["Through its 6 Br, Li shares edges with 12 Li, and corners with 6 Li (Li–Br–Li 180°).", "The crystal lies 7 meV per atom above another structure of this formula, one from the Materials Project in space group P6_3mc. That structure has a formation energy of −1.743 eV per atom and 24.9 Å³ per atom, and is listed with 4 atoms in its primitive cell. On its own mesh of k-points, that structure's gap is 5.7 eV in r²SCAN.", "The competing phase LiBr in space group P6_3mc has its ions in tetrahedra, and isn't the usual form, which is rock salt.", "The relaxed crystal is itself among the listed phases, one from the Materials Project, and the Materials Project or the COD lists a sample in its space group.", "No moments survive from a start with parallel spins.", "The band gap is direct, at Γ. The valence bands are as high at a point near k = (0.12, 0.12, 0), to within 0.01 eV. Here k is in the reciprocal axes of the conventional cell."]}, "run_times": {"relaxation_and_ground_state": ["r²SCAN single point, 2 runs (2 atoms): 4 s (6×6×6 k-mesh, spin-polarised) and 4 s (1,024 k-points) on 4 vCPUs (AMD EPYC).", "r²SCAN relaxation (2 atoms, 6×6×6 k-mesh, 4 steps): 5 s on 4 vCPUs (AMD EPYC).", "r²SCAN single point with band energies, 2 runs (2 atoms, 6×6×6 k-mesh): 4 s (bands at 69 k-points) and 4 s (bands at 9 k-points) on 4 vCPUs (AMD EPYC).", "Together these used 84 vCPU-seconds."]}}